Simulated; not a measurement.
{"formula": "Fe2OF3", "space_group": "Amm2", "property": "refractive index and optical absorption", "method": {"name": "r²SCAN+U by independent particles, moved to HSE06's gap, without excitons, local fields, phonons or spin–orbit coupling", "program": "dft", "known_error": "We have no test on magnets, and in our tests on 54 other crystals with direct gaps over 1.2 eV, it missed the refractive index measured below the gap by 3% on average."}, "notes": ["In a magnet one shift for all transitions is crude, and those within an ion's own shell, which colour many such crystals, are missing.", "The onsets share the error of HSE06's gap. In our tests on 44 magnetic insulators of 3d metals, HSE06 missed the measured gap, mostly an edge of absorption, by 0.7 eV on average, and was usually too wide.", "Coordinates of k are in the reciprocal axes of the conventional cell.", "The remaining notes are on the crystal's structure and ground state.", "In our tests on five chlorides and bromides, the gap in r²SCAN with a U was up to 1.5 eV too narrow. We have tested no fluoride, whose gap may be several eV too narrow.", "r²SCAN+U can choose the wrong magnetic order, or give one to a crystal that really has none."], "caution": "The crystal's structure or ground state is in some doubt; see the notes after the results.", "structure": {"cell": {"a": 3.099, "b": 6.84, "c": 6.568}, "sites": [["Fe", "2a", 0, 0, 0], ["Fe", "2b", 0.5, 0, 0.4594], ["O", "2a", 0, 0, 0.2927], ["F", "2a", 0, 0, 0.6869], ["F", "4e", 0.5, 0.2115, 0.9887]], "relaxed_in": "r²SCAN+U (U = 2.5 eV on Fe)", "starting_structure": "a calculated one from the Alexandria database"}, "values": {"refractive_index_at_long_wavelengths": 1.81, "electronic_permittivity": 3.26, "refractive_index_at_589_nm": 1.88, "refractive_index_at_589_nm_by_polarisation": {"along a": 2.02, "along b": 1.75, "along c": 1.87}, "birefringence_at_long_wavelengths": 0.207, "birefringence_at_589_nm": 0.273, "abbe_number": null, "onset_of_direct_absorption_at_1_per_μm_eV": 3.21, "onset_above_band_gap_eV": 1.88, "onset_of_direct_absorption_at_10_per_μm_eV": 3.33, "direct_absorption_at_589_nm_per_μm": 0, "efficiency_of_an_ideal_solar_cell_0.5_μm_thick_by_direct_absorption_percent": 0.9}, "ground_state": {"method": "r²SCAN+U", "program": "dft", "energy_above_hull_meV_per_atom": 29, "magnetic_order": "ferrimagnetic"}, "notes_on_the_results": {"notes": ["Every transition is moved up by 0.89 eV, which makes the least direct gap 3.18 eV, as in HSE06. The band gap in HSE06 is 1.33 eV, and without a phonon or the flip of a spin nothing is absorbed between the two.", "The transition across r²SCAN+U's least direct gap, at the zone-boundary point k = (0.5, 0.5, 0.5), is weak: its Kane energy 2|p|²/m is 0.04 eV, as a mean over polarisations (0.11 along a, 0.00 along b and 0.00 along c). No transition at that point up to 3.0 eV higher has a mean Kane energy of 1 eV.", "Some polarisation reaches 1 per μm at 3.18 eV, and at 3.33 eV all of them do, a spread of 0.15 eV. By axis, it is first reached at 3.18 eV along a, 3.33 eV along b and 3.29 eV along c.", "Up to 10 eV, the mean ε₂, smoothed, has 5 peaks, of which the lowest in energy and the most prominent are 2.4 at 4.0 eV, 2.3 at 4.4 eV, 1.9 at 4.9 eV and 2.7 at 7.2 eV.", "The mean index rises by 0.0761 from 656 to 486 nm, for an Abbe number of 11.6, which doesn't count, since with the flip of a spin the crystal could absorb some of that light across its band gap.", "Sunlight (AM1.5G) offers 35.2 mA/cm² above the band gap of 1.33 eV, of which a film 500 nm thick on a mirror, with no reflection at its front, absorbs 1.0 by direct transitions. With only the radiative loss of a perfect absorber with that gap, a film's efficiency would be 0.9%.", "The remaining notes are on the crystal's structure and ground state.", "In rougher runs, whose k-points may differ, another magnetic order has nearly the lowest one's energy, and a gap in r²SCAN+U that is about 0.5 eV wider."]}, "run_times": {"this_property": ["HSE06 single point with band energies (6 atoms, 147 k-points, bands at 6 k-points, spin-polarised): 22 s on 16 vCPUs (AMD EPYC).", "r²SCAN+U single point with independent-particle optics, 2 runs (6 atoms, 512 k-points, spin-polarised): 55 s (1 k-point for the optics, 19 empty bands) and 3.6 min (27 empty bands) on 4 vCPUs (AMD EPYC).", "Together these used 24 vCPU-minutes."]}}